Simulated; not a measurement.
{"formula": "K5CuO2Se", "space_group": "P4/mmm", "property": "refractive index and optical absorption", "method": {"name": "r²SCAN+rVV10 by independent particles, moved to HSE06's gap, without excitons, local fields, phonons or spin–orbit coupling", "program": "dft", "known_error": "In our tests on 54 crystals with direct gaps over 1.2 eV, it missed the refractive index measured below the gap by 3% on average, while Abbe numbers were about a quarter too high, and absorption near the edge was often only half the measured."}, "notes": ["The onsets share the error of HSE06's gap. In our tests on 80 compounds of Cu or Ag, HSE06 missed the measured gap by 0.35 eV on average, and was usually too narrow.", "The remaining notes are on the crystal's structure and ground state.", "r²SCAN+rVV10 puts Cu's and Ag's filled d levels too high, so such a compound's gap is typically 0.6 to 1.1 eV too narrow, and can close."], "values": {"refractive_index_at_long_wavelengths": 1.75, "electronic_permittivity": 3.05, "refractive_index_at_589_nm": 1.81, "refractive_index_at_589_nm_by_polarisation": {"across c": 1.8, "along c": 1.83}, "birefringence_at_long_wavelengths": 0.029, "birefringence_at_589_nm": 0.038, "abbe_number": null, "onset_of_direct_absorption_at_1_per_μm_eV": 3.05, "onset_above_band_gap_eV": 0.41, "onset_of_direct_absorption_at_10_per_μm_eV": 4.15, "direct_absorption_at_589_nm_per_μm": 0, "efficiency_of_an_ideal_solar_cell_0.5_μm_thick_by_direct_absorption_percent": 2.8}, "structure": {"cell": {"a": 5.233, "c": 8.752}, "sites": [["K", "1a", 0, 0, 0], ["K", "4i", 0, 0.5, 0.2561], ["Cu", "1b", 0, 0, 0.5], ["O", "2g", 0, 0, 0.2966], ["Se", "1c", 0.5, 0.5, 0]], "relaxed_in": "r²SCAN+rVV10", "starting_structure": "a calculated one, made by putting other elements into a structure from the Materials Project or the Crystallography Open Database and relaxing it with the learned potential PET-OMat"}, "ground_state": {"method": "r²SCAN+rVV10", "program": "dft", "energy_above_hull_meV_per_atom": 0, "magnetic_order": "none"}, "notes_on_the_results": {"notes": ["Every transition is moved up by 1.22 eV, which makes the least direct gap 2.68 eV, as in HSE06. The band gap in HSE06 is 2.64 eV, and without phonons nothing is absorbed between the two.", "The transition across r²SCAN+rVV10's least direct gap, at Γ, is forbidden or nearly so: its Kane energy 2|p|²/m is under 0.01 eV. The first transition at that point whose mean Kane energy is 1 eV or more lies 1.66 eV higher.", "Direct absorption that is under 1 per μm, but can still matter in a thick piece, begins at the least direct gap of 2.68 eV.", "Some polarisation reaches 1 per μm at 3.01 eV, and each has done so by 3.91 eV. But they don't all reach it at once until 4.14 eV. By axis, it is first reached at 3.91 eV across c and 3.01 eV along c.", "Up to 10 eV, the mean ε₂, smoothed by 0.1 eV, has peaks of 0.28 at 3.2 eV, 3.9 at 4.4 eV, 3.6 at 7.1 eV and 3.5 at 8.1 eV.", "The mean index rises by 0.0559 from 656 to 486 nm, for an Abbe number of 14.5, which doesn't count, since the crystal absorbs at or near those wavelengths.", "Sunlight (AM1.5G) offers 4.6 mA/cm² above the band gap of 2.64 eV, of which a film 500 nm thick on a mirror, with no reflection at its front, absorbs 1.3. With only the radiative loss of a perfect absorber with that gap, a film's efficiency would be 2.8%."]}, "run_times": {"this_property": ["HSE06 single point with band energies (9 atoms, 75 k-points, bands at 5 k-points): 15 s on 16 vCPUs (AMD EPYC).", "r²SCAN+rVV10 single point with independent-particle optics (9 atoms, 64 k-points, 90 bands, k·p interpolation between the k-points): 40 s on 4 vCPUs (Intel Xeon).", "r²SCAN+rVV10 single point with independent-particle optics (9 atoms, 64 k-points, 1 k-point for the optics, 15 empty bands): 20 s on 4 vCPUs (Intel Xeon).", "Together these used 8.0 vCPU-minutes."]}}